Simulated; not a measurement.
{"formula": "ScFe3B2", "space_group": "P6/mmm", "property": "Bader charges", "method": {"name": "r²SCAN, with Bader's analysis of the density", "program": "our DFT code", "known_error": "In our tests on over 100 crystals, our DFT code's and VASP's mean charges of an element differed by 0.01 e in the median, and by about 0.3 e at most, in perchlorates, where our DFT code's match a calculation with all the electrons."}, "notes": ["A Bader charge is not an oxidation state: in a salt it's usually smaller, and in an alloy it also counts how the atoms share the space.", "Our own script averages the atoms' charges, and gives any maximum of the density on a bond between two like atoms of a non-metal or metalloid to those atoms.", "Electrons between the atoms, as in an electride, count as an atom's unless the density has a maximum there.", "The remaining notes are on the crystal's structure and ground state.", "r²SCAN puts the magnetic metals Cr, Fe and Co too low in energy beside many of their compounds, so one that has been made can seem unstable, most of all where that element is among its competing phases.", "r²SCAN can give a metal moments that are too large, or that the real one lacks, and can choose the wrong order."], "caution": "The crystal's structure or ground state is in some doubt; see the notes after the results.", "structure": {"cell": {"a": 4.84, "c": 3.163}, "sites": [["Sc", "1a", 0, 0, 0], ["Fe", "3g", 0.5, 0, 0.5], ["B", "2c", "1/3", "2/3", 0]], "relaxed_in": "r²SCAN", "starting_structure": "a calculated one, made by putting other elements into a structure from the Materials Project or the Crystallography Open Database and relaxing it with the learned potential PET-OMat"}, "values": {"mean_charges_e": {"Sc": 1.6, "Fe": -0.01, "B": -0.78}, "mean_basin_volumes_Å3": {"Sc": 10.2, "Fe": 11.6, "B": 9.6}}, "ground_state": {"method": "r²SCAN", "program": "our DFT code", "energy_above_hull_meV_per_atom": 158, "magnetic_order": "ferromagnetic", "kind_of_order_is_decided_in_this_method": false}, "notes_on_the_results": {"notes": ["The remaining notes are on the crystal's structure and ground state.", "The magnetic order is undecided, since the lowest states are too close to rank with confidence."]}, "run_times": {"this_property": ["Our DFT code, r²SCAN single point with Bader charges (6 atoms, 1,600 k-points, spin-polarised): 43 s on 4 vCPUs (AMD EPYC)."]}}